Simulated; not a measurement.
{"formula": "Zr2TiPt", "space_group": "P4/mmm", "property": "optical response and colour of a metal", "method": {"name": "r²SCAN", "program": "dft", "known_error": "In our tests on 21 metals, its reflectance near 633 nm missed the measured one by 4 percentage points in the median, but by 19 to 28 in copper, TiN and AuAl₂, and in an earlier test by 38 in VN."}, "notes": ["The spectrum is that of independent particles, without local fields or spin–orbit coupling. The free electrons' damping isn't calculated, but taken as 0.1 eV. The transitions between bands are smeared by 0.1 eV, and their lifetimes, which would smooth peaks and dips, are left out.", "A reflectance is a flat surface's at normal incidence, and the colour is that of its mirror reflection in daylight. They and ε are means over polarisations. The film is free-standing and has that mean ε, and the sunlight is AM1.5G. The sphere is far smaller than the wavelength, and a value for a range is a mean over photon energy.", "These are the figures of the magnetic order that is given, and can change much with that order. The plasma energy and colour can be far off if the moments are false.", "The lowest plasmon is taken as the first energy at which ε₁ rises through zero with an ε₂ under 2, or under 5 if that zero is sharp. The strongest peak of energy loss can lie far higher. Over 8 eV ε₁ often grazes zero, so the plasmon can be many eV wide, and another zero could have counted. Its energy hasn't been tested against measurement.", "The remaining notes are on the crystal's structure and ground state.", "r²SCAN can give a metal moments that are too large, or that the real one lacks, and can choose the wrong order."], "values": {"unscreened_plasma_energy_of_free_electrons_eV": 3.21, "least_unscreened_plasma_energy_over_polarisations_eV": 3.13, "polarisation_of_plasmon_and_onset": "none, as they are those of the mean ε", "lowest_plasmon_eV": 15.3, "interband_onset_eV": null, "reflectance_percent": {"450 nm": 48, "550 nm": 57, "633 nm": 64, "650 nm": 64}, "permittivity_at_633_nm": {"ε1": -9.0, "ε2": 23}, "interband_ε2": {"0.5 eV": 75, "0.75 eV": 57, "1 eV": 37, "1.25 eV": 39, "1.5 eV": 32, "2 eV": 21, "3 eV": 11, "5 eV": 11}, "plasmonic_quality_−ε1/ε2_at_633_nm": 0.39, "colour_CIELAB": {"L*": 81, "a*": 1, "b*": 10, "C*": 10}, "sunlight_absorbed_by_an_opaque_piece_percent": 39, "daylight_through_a_10_nm_film_percent": 25, "width_of_hyperbolic_range_eV": 0.0, "absorption_of_a_small_sphere_in_water_um2_per_um3": {"400 to 700 nm": 18, "700 to 1350 nm": 4.2}, "mean_interband_ε2_from_800_to_2500_nm": 45}, "structure": {"cell": {"a": 3.411, "c": 6.657}, "sites": [["Zr", "2g", 0, 0, 0.2579], ["Ti", "1c", 0.5, 0.5, 0], ["Pt", "1d", 0.5, 0.5, 0.5]], "relaxed_in": "r²SCAN", "starting_structure": "a calculated one from the Alexandria database"}, "ground_state": {"method": "r²SCAN", "program": "dft", "energy_above_hull_meV_per_atom": 83, "magnetic_order": "antiferromagnetic"}, "notes_on_the_results": {"notes": ["The free electrons' plasma energy is 3.21 eV (3.2 across c and 3.1 along c). The mean ε₁ first rises through zero at 1.03 eV, but with an ε₂ of 38 that is too damped to count as a plasmon. The lowest zero that is sharp, or has little loss, is the plasmon at 15.30 eV.", "Up to 8 eV, the mean ε₂ of the transitions between bands has a local peak of 14 at 4.1 eV. It is already over 1 at 0.3 eV, the lowest energy that is looked at, so no onset is given. A clear window, in which it stays under 1 just above the plasmon, is looked for only where the plasmon lies under 5 eV.", "At 633 nm, by axis, ε is −12 + 25i across c and −2.0 + 20i along c. Depending on the polarisation, it reflects 68% across c and 55% along c, a contrast of 12 points by the unrounded values.", "The absorption of a small sphere of it in water has no strong, clear peak between 0.5 and 5 eV, but rises to 48 μm² per μm³ by 5 eV. The sphere's plasmon needs ε₁ near −3.5 and a small ε₂.", "From 2.46 eV to 3.04 eV, ε₁ is negative for one polarisation and positive for another, and that is the widest of several such stretches. But to count as hyperbolic it has to be larger in size than ε₂ in both, and no such range is 0.05 eV wide. Within that stretch it comes nearest at 2.82 eV, where ε is −2.1 + 10i across c and 2.6 + 13i along c."]}, "run_times": {"this_property": ["r²SCAN single point with independent-particle optics (8 atoms, 1,568 k-points, 392-point k-mesh for the optics, 143 bands, k·p interpolation between the k-points, spin-polarised): 42 s on 16 vCPUs (AMD EPYC)."]}}